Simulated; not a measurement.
{"property": "capture of carriers at a defect's level", "host": "α-Al₂O₃", "formula": "Al2O3", "space_group": "R-3c", "defect": "an interstitial Fe", "symbol": "Fe_i", "level": "(+2/+1)", "method": "Every value is calculated by DFT, and not measured, in our plane-wave PAW DFT code. Each is under its method's name: the screened hybrid HSE06; DD-r²SCAN, which is r²SCAN with a share of 1/ε∞ = 0.322 of unscreened exact exchange; the middle-range hybrid HISS; or plain r²SCAN, whose gap is too narrow. The cell has 190 sites, on r²SCAN's lattice, with one mean-value k-point and smooth cutoffs centred on 510 eV (HSE06 and HISS) and 540 eV (DD-r²SCAN and r²SCAN). Each charge's start came from a search of many sites, shapes and spins in r²SCAN and HSE06. HSE06 relaxed those starts. To find two states that a downhill path joins, one charge's structure is then given the other charge and relaxed. Each method relaxed both states at those spins, and followed each along the line through the minima, with closed shells kept unpolarised. Lower electronic states were searched for at both minima's structures, and not at the other points. The points take a looser SCF tolerance than the default, which moved a test's energy by under 0.2 meV. Where the carrier leaves its orbital on the defect, the difference of the two curves is extended as a straight line. Levels have Kumagai and Oba's correction (Phys. Rev. B 89, 195205), and count from that method's own band edges. The ions beyond the cell are added, as a second vibration that a point charge displaces, to the relaxation energies, Huang–Rhys factors, light, barriers and cross-sections. Cross-sections follow Alkauskas, Yan and Van de Walle (Phys. Rev. B 90, 075202), on each method's anharmonic curves. All take HSE06's electron–phonon coupling with the bands within 26 meV of the edge, uncorrected for the cell's charge, and a point charge's Sommerfeld factor at HSE06's harmonic mean mass. That analysis is by our own code. There is no spin–orbit coupling, dispersion term, vibrational entropy or narrowing of the gap by vibrations.", "lab_check": {"result": "This kind missed most of the marks that were set before it was compared with measurements. Only its levels passed. The figures are HSE06's, mostly for Si, Ge and GaN, and no gate oxide or silicon nitride was checked.", "levels": "Passed in HSE06 and DD-r²SCAN, and missed in the other two. 55 of 57 were found, and missed by 0.13 eV on average (10% of the gap), and by up to 0.67. DD-r²SCAN's missed by 0.13, HISS's by 0.18 and r²SCAN's by 0.28. Differences within a host missed by 0.14 eV, which is 90% of their mean size, though those over 0.2 eV had the right sign in 93% of pairs. The only three in oxides (Ga₂O₃ and ZnO) were all about 0.4 eV too shallow (34 to 71% of their depth). HSE06's gaps of GaN and AlN are 8% too narrow, and the other hybrids' 5 to 16% too wide. Oxides' gaps may be further off.", "relaxation_energies": "Missed. 20 were too large by 0.17 eV on average (53% of the measured mean), as an offset and not a factor, and the other hybrids' were larger still. In GaN about 0.07 eV of that comes from how the measured ones are defined. Changes within a host were good to 28%, and those over 0.1 eV had the right sign in 96% of pairs. Ten phonon energies were 37% too low, largely as they leave out the ions beyond the cell.", "light": "Missed. All 16 energies were too low, by 0.45 eV on average (17%; DD-r²SCAN's missed by 12% and HISS's by 11%) and by up to 1.3 in ZnO, though changes over 0.2 eV within a host all had the right sign. Ten widths in GaN were within 11% on average, but their order was unreliable.", "cross_sections": "Missed badly. 30 of 44 got a value. The 16 that release under three times their relaxation energy were off by a median factor of 10, and by up to 10⁵. The other 14 were off by a median factor of about 6,000, and by up to 10¹⁰ or more, nearly all too low, as were all 7 at attractive centres.", "barriers": "Missed. The cross-sections' own had a value for only 11, which missed by 0.02 eV on average, or as much as their size. Of the 16 classical barriers on the curves, 8 were under 0.1 eV, and the rest were 0.12 to 2.3 eV. So a high barrier or a small cross-section here doesn't show that the real capture is slow."}, "known_error": "A random sample, of 69 levels of 25 defects, was repeated in HSE06 in a cell about twice as large, at one k-point. In gaps over 2 eV the levels moved by 0.3% of the gap on average, the relaxation energies by 1.5% of their mean and the barriers by 5% of theirs. In narrower gaps those were 1.3%, 7% and 27%, the last mostly in a few cases. Cross-sections typically moved under twofold, but at worst by over 10⁵ (in Ge). By the later, fuller set of those repeats, about one in nine distances between the minima, and one in seven Huang–Rhys factors, moved by 10% or more. Searching 26 crossings in all coordinates changed their barriers by about 20% of their mean, and lowered 5 by over 0.1 eV. In a small cell, VASP's HSE06 repeated 172 sums of the two relaxation energies to 0.3% of their mean in the wider gaps, and to 0.5% in the narrower. In one more it ended in another electronic state, and was 55% higher. A barrier that rests on an extended curve is rough. Searching 47 defects again, with three times the random moves, found a state that was over 0.1 eV lower at 5 of their 154 stable charges (3%), all in oxides.", "definitions": "Q is the mass-weighted distance along the straight line from the higher charge's minimum (x = 0) to the lower's (x = 1). A charge's relaxation energy is its energy at the other's structure above its own minimum. Its phonon energy is from the cell's curvature along Q about that minimum, and its Huang–Rhys factor counts the phonons in its relaxation. A barrier on the curves is the least classical energy at which the two states meet, with the carrier at its band's edge. Tunnelling or a crossing off the line can make a real activation energy far lower, and a repulsive centre's field adds to it. Marcus's is (released − λ)²/4λ, for the mean relaxation energy λ, where the two are within twofold. A capture is inverted if it releases more than the final charge's relaxation energy. Light's energies are vertical ones, between the level and that band's edge. They're given where they lie in the gap and both charges keep the carrier on the defect, and don't show that it glows. A width is at half height, for a Gaussian. It takes one vibration along the line for all those in the cell, and so is narrower than they would give wherever soft and stiff ones both take part. A cross-section is for direct capture by many phonons alone, into one final structure, and is the coefficient over √(3kT/m), with the density-of-states mass. It leaves out capture through excited or hydrogen-like states, other vibrations, Auger capture and light, so a real one can be far larger. The carrier is taken to be in its band, though many oxides trap holes by themselves. A host's atom between the sites, with an empty site beside it, has sometimes just swung aside by about 1 Å, with its bonds whole. A small v is a vacancy.", "notes_with_values_in_HSE06_unless_they_name_another_method": ["Some of these results are doubtful; see the notes after them."], "band_gap_eV": {"HSE06": 8.11, "DD-r²SCAN": 10.15, "HISS": 9.45, "r²SCAN": 7.15}, "level_above_valence_band_eV": {"HSE06": 4.97, "DD-r²SCAN": 5.99, "HISS": 5.6, "r²SCAN": 4.24}, "distance_between_the_minima_u½Å": {"HSE06": 1.34, "DD-r²SCAN": 1.36, "HISS": 1.34, "r²SCAN": 1.34}, "longest_move_of_an_atom_Å": {"HSE06": 0.16, "DD-r²SCAN": 0.15, "HISS": 0.15, "r²SCAN": 0.16}, "part_of_each_relaxation_energy_from_ions_beyond_the_cell_eV": 0.39, "states": [{"charge": 2, "net_spin_μB": 0, "structure_in_HSE06": "One Fe lies between the sites, with 6 O at 1.94 Å and 2 Al at 2.22 Å.", "relaxation_energy_eV": {"HSE06": 1.61, "DD-r²SCAN": 1.73, "HISS": 1.7, "r²SCAN": 1.56}, "phonon_energy_meV": {"HSE06": 78, "DD-r²SCAN": 80, "HISS": 80, "r²SCAN": 76}, "Huang_Rhys_factor": {"HSE06": 19.0, "DD-r²SCAN": 20.0, "HISS": 20.0, "r²SCAN": 19.0}}, {"charge": 1, "net_spin_μB": 1, "structure_in_HSE06": "One Fe lies between the sites, with 6 O at 2.01 to 2.10 Å and 2 Al at 2.18 Å.", "relaxation_energy_eV": {"HSE06": 1.65, "DD-r²SCAN": 1.77, "HISS": 1.74, "r²SCAN": 1.59}, "phonon_energy_meV": {"HSE06": 76, "DD-r²SCAN": 79, "HISS": 79, "r²SCAN": 74}, "Huang_Rhys_factor": {"HSE06": 20.0, "DD-r²SCAN": 21.0, "HISS": 21.0, "r²SCAN": 20.0}}], "electron_capture": {"reaction": "Fe_i(+2) + e⁻ → Fe_i(+1)", "centre": "attractive", "energy_released_eV": {"HSE06": 3.15, "DD-r²SCAN": 4.16, "HISS": 3.85, "r²SCAN": 2.91}, "barrier_rests_on_an_extended_curve_in": "HSE06, DD-r²SCAN, HISS and r²SCAN", "Marcus's_barrier_eV": {"HSE06": 0.35, "DD-r²SCAN": 0.83, "HISS": 0.66, "r²SCAN": 0.28}, "emitted_light_eV": {"HSE06": 1.5, "DD-r²SCAN": 2.38, "HISS": 2.11, "r²SCAN": 1.32}, "its_width_at_0_K_eV": {"HSE06": 0.86, "DD-r²SCAN": 0.91, "HISS": 0.9, "r²SCAN": 0.84}, "absorbed_light_that_frees_the_carrier_eV": {"HSE06": 4.76, "DD-r²SCAN": 5.89, "HISS": 5.55, "r²SCAN": 4.47}, "doubts_on_the_cross_section": "With the coupling at Fe_i(+2) instead, HSE06 gives 1.3e-17 cm². An attractive centre often captures much faster through its hydrogen-like states.", "direct_multiphonon_cross_section_at_300_K_cm²": {"HSE06": 2.2e-16, "DD-r²SCAN": 2.9e-19, "HISS": 2.8e-18, "r²SCAN": 6.1e-16}, "its_range_among_the_hybrids_in_decades": 2.9, "in_HSE06": {"coupling_eV_per_u½Å": 0.049, "coupling_taken_at": "Fe_i(+1)", "Sommerfeld_factor_at_300_K": 20.0, "coefficient_at_300_K_cm³_per_s": 4.1e-09, "cross_section_cm²": {"150 K": 3.2e-16, "450 K": 2.6e-16}, "its_activation_energy_near_300_K_eV": 0.0}}, "hole_capture": {"reaction": "Fe_i(+1) + h⁺ → Fe_i(+2)", "centre": "repulsive", "energy_released_eV": {"HSE06": 4.97, "DD-r²SCAN": 5.99, "HISS": 5.6, "r²SCAN": 4.24}, "barrier_on_the_curves_eV": {"DD-r²SCAN": "over 2.5", "HISS": "over 2.5"}, "Marcus's_barrier_eV": {"HSE06": 1.71, "DD-r²SCAN": "over 2.5", "HISS": 2.18, "r²SCAN": 1.13}, "emitted_light_eV": {"HSE06": 3.36, "DD-r²SCAN": 4.26, "HISS": 3.9, "r²SCAN": 2.68}, "its_width_at_0_K_eV": {"HSE06": 0.85, "DD-r²SCAN": 0.88, "HISS": 0.88, "r²SCAN": 0.82}, "absorbed_light_that_frees_the_carrier_eV": {"HSE06": 6.61, "DD-r²SCAN": 7.77, "HISS": 7.34, "r²SCAN": 5.83}, "doubts_on_the_cross_section": "In HSE06 the capture releases over three times its relaxation energy, where one vibration gives far too little, and other routes usually take over. The coupling along the line is very weak, as it is where symmetry forbids it, so other vibrations, or a band just past the edge, may carry the capture.", "direct_multiphonon_cross_section_at_300_K_cm²": {"HSE06": "under 1e-24", "DD-r²SCAN": "under 1e-24", "HISS": "under 1e-24", "r²SCAN": "under 1e-24"}, "in_HSE06": {"coupling_eV_per_u½Å": 0.0, "coupling_taken_at": "Fe_i(+2)", "Sommerfeld_factor_at_300_K": 0.0013}}, "agreement_between_methods": {"the_level_lies": {"in the gap's upper half": "HSE06, DD-r²SCAN, HISS and r²SCAN"}, "the_lower_barrier_on_the_curves_is": {"the electron's": "HSE06, DD-r²SCAN, HISS and r²SCAN"}, "the_electron's_capture_is": {"inverted": "HSE06, DD-r²SCAN, HISS and r²SCAN"}, "the_hole's_capture_is": {"inverted": "HSE06, DD-r²SCAN, HISS and r²SCAN"}, "range_of_λ_among_the_hybrids_as_percent_of_its_mean": 7}, "atoms_in_HSE06": {"orbital_that_takes_the_carrier": "By Löwdin's projections at x = 0.5 and one k-point, which can make like atoms differ, it has 79% on Fe1 (mostly d), 6% on O2 (mostly p) and 6% on O5 (mostly p), and 0% on the half of the atoms that is furthest from the defect.", "bonds_and_near_distances_that_change_most_Å_from_+2_to_+1": ["O5–Fe1 1.942 → 2.099", "O2–Fe1 1.942 → 2.099", "O2–Al5 2.060 → 1.933", "O5–Al4 2.060 → 1.934", "O3–Al6 2.060 → 1.978", "O6–Al3 2.060 → 1.978"], "columns": "atom | place at x = 0, in Å from the defect's middle | move to x = 1, in Å | moments at x = 0 and 1, in μB | Bader charges likewise", "nearest_atoms": ["Fe1 | 0.00 0.00 0.00 | 0.00 0.00 0.00 | 0.00 0.88 | 1.06 0.59", "O1 | -0.86 1.36 1.08 | -0.05 0.06 0.02 | 0.00 0.01 | -1.62 -1.67", "O2 | -0.75 -1.43 1.08 | -0.05 -0.13 0.08 | 0.00 0.04 | -1.62 -1.69", "O3 | 1.61 0.07 1.08 | 0.07 0.02 0.02 | 0.00 0.00 | -1.62 -1.67", "O4 | 0.86 -1.36 -1.08 | 0.05 -0.06 -0.02 | 0.00 0.01 | -1.63 -1.67", "O5 | 0.75 1.43 -1.08 | 0.05 0.13 -0.08 | 0.00 0.04 | -1.62 -1.69", "O6 | -1.61 -0.07 -1.08 | -0.07 -0.02 -0.02 | 0.00 0.00 | -1.62 -1.67", "Al1 | 0.00 0.00 -2.22 | 0.01 0.02 0.05 | 0.00 0.00 | 2.58 2.56", "Al2 | 0.00 0.00 2.22 | -0.01 -0.02 -0.05 | 0.00 0.00 | 2.58 2.56", "Al3 | -2.40 -1.40 -2.43 | 0.01 0.02 0.02 | 0.00 0.00 | 2.59 2.59", "Al4 | -0.01 2.78 -2.43 | 0.02 0.00 0.01 | 0.00 0.00 | 2.59 2.59", "Al5 | 0.01 -2.78 2.43 | -0.02 0.00 -0.01 | 0.00 0.00 | 2.59 2.59", "Al6 | 2.40 1.40 2.43 | -0.01 -0.02 -0.02 | 0.00 0.00 | 2.59 2.59"]}, "curves_in_HSE06": {"columns": "x | Q in u½Å | the cell's energy in eV above its own minimum, of Fe_i(+2) | of Fe_i(+1). Brackets mark a point that the curve leaves out, as one charge's electrons are changing their state there or before it, and a dash one that wasn't obtained.", "points": ["-1.35 | -1.81 | 2.616 | –", "-1.01 | -1.35 | 1.412 | –", "-0.67 | -0.90 | 0.610 | –", "-0.33 | -0.45 | 0.147 | (2.118)", "0.00 | 0.00 | 0.000 | 1.252", "0.25 | 0.33 | 0.079 | 0.705", "0.50 | 0.67 | 0.312 | 0.312", "0.75 | 1.00 | 0.692 | 0.078", "1.00 | 1.34 | 1.214 | 0.000", "1.34 | 1.79 | 2.131 | 0.139", "1.70 | 2.27 | 3.394 | 0.599", "2.07 | 2.77 | 4.966 | 1.399", "2.46 | 3.29 | 6.917 | 2.600"]}, "host_crystal": {"primitive_cell_Å": ["-4.7596 0.0000 0.0000", "2.3798 -4.1219 0.0000", "-2.3798 1.3740 4.3321"], "supercell_matrix": [[-2, -3, -1], [0, 2, -1], [3, 0, -1]], "nearest_image_Å": 12.7, "means_over_directions_in_r²SCAN": {"optical_permittivity": 3.1, "static_permittivity": 10.1, "mean_longitudinal_optical_phonon_meV": 108}, "masses_of_one_band_and_valley_in_HSE06": {"electron": {"density_of_states": 0.38, "harmonic_mean": 0.38}, "hole": {"density_of_states": 2.1, "harmonic_mean": 0.9}}}, "notes_on_the_results": {"notes_with_values_in_HSE06_unless_they_name_another_method": ["In the search for starts Fe_i(+2) had another spin within 0.1 eV, so its spin is undecided.", "At its own structure Fe_i(+2) has a lower electronic state than the one whose values are given: by 0.19 eV in DD-r²SCAN (net spin 4 μB) and 0.02 eV in r²SCAN (net spin 0 μB).", "At the other charge's structure Fe_i(+2) has a lower electronic state than the one whose values are given: by 0.40 eV in HSE06 (net spin 4 μB), 0.92 eV in DD-r²SCAN (net spin 4 μB), 0.41 eV in HISS (net spin 4 μB) and 0.13 eV in r²SCAN (net spin 0 μB).", "This Fe_i(+1) lies 0.31 eV above the lowest that was found at that charge, which has a net spin of 3 μB against this one's 1. The level between the two charges' lowest states is at 4.66 eV from the valence band's edge.", "At its own structure Fe_i(+1) has a lower electronic state than the one whose values are given: by 0.23 eV in HSE06 (net spin 3 μB), 0.39 eV in DD-r²SCAN (net spin 3 μB), 0.19 eV in HISS (net spin 3 μB) and 0.07 eV in r²SCAN (net spin 3 μB).", "At the other charge's structure Fe_i(+1) has a lower electronic state than the one whose values are given: by 0.22 eV in DD-r²SCAN (net spin 3 μB).", "One carrier changes the net spin by only 1 μB, so no single capture joins the two charges' lowest states.", "In DD-r²SCAN and r²SCAN a second electron changes its orbital between the two states, so a real capture probably passes through an excited state."]}, "run_times": ["HSE06 relaxation and search for lower electronic states in our DFT code, 4 runs (191 atoms): 35 to 78 s each on one H100.", "HSE06 in our DFT code: both charges' relaxations, the points of both curves, and the searches for lower electronic states (191 atoms): 294 s on one H100.", "HSE06 relaxation of the perfect supercell, and band edges in the primitive cell, in our DFT code (190 atoms): 22 s on one H200.", "HSE06 electron–phonon couplings with the band edges in our DFT code (191 atoms): 135 s on one H100.", "DD-r²SCAN in our DFT code: both charges' relaxations, the points of both curves, and the searches for lower electronic states (191 atoms): 385 s on one H100.", "DD-r²SCAN relaxation of the perfect supercell, and band edges in the primitive cell, in our DFT code (190 atoms): 14 s on one H200.", "HISS in our DFT code: both charges' relaxations, the points of both curves, and the searches for lower electronic states (191 atoms): 410 s on one H100.", "HISS relaxation of the perfect supercell, and band edges in the primitive cell, in our DFT code (190 atoms): 28 s on one H200.", "r²SCAN in our DFT code: both charges' relaxations, the points of both curves, and the searches for lower electronic states (191 atoms): 2,525 s on 32 vCPUs (AMD EPYC 9755).", "r²SCAN relaxation of the perfect supercell, and band edges in the primitive cell, in our DFT code (190 atoms): 12 s on 32 vCPUs (AMD EPYC)."]}